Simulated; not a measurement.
{"series": "Capture at the levels of Se_C in diamond", "what_changes": "the charge", "about": "These values are gathered from the members' own records, and the series may have further members that aren't given here. A pair of members is compared in the methods that have both. The methods disagree on it if two put it in opposite orders, each by more than any stated margin, and it's otherwise too close to tell if one is within that margin. Signs are counted likewise. A percentage is null where the mean size is within the margin. Agreement between methods doesn't show that they're right.", "quantities": [{"quantity": "the level above the valence band, in eV", "methods_and_checks": ["DFT, in supercells of 120 to 224 sites, with the screened hybrid HSE06, r²SCAN with 1/ε∞ of exact exchange (DD-r²SCAN), the middle-range hybrid HISS and plain r²SCAN. Each has its own band edges and its own curves, along the line between the two charges' minima. A small v is a vacancy. HSE06's levels passed their lab check, missing 55 measured ones, mostly in Si, Ge and GaN, by 0.13 eV on average (10% of the gap), while HISS's and r²SCAN's failed it. HSE06's differences within a host missed by 0.14 eV, nearly their own mean size, its only three in oxides were about 0.4 eV too shallow, and no gate oxide or silicon nitride was checked."], "members": [{"member": "(+2/+1)", "note": "Its own record has further notes.", "HSE06": 2.91, "DD-r²SCAN": 3.02, "HISS": 3.41, "r²SCAN": 2.31}, {"member": "(+1/0)", "HSE06": 3.86, "DD-r²SCAN": 4.08, "HISS": 4.47, "r²SCAN": 3.27}, {"member": "(0/-1)", "note": "Its own record has further notes. It's outside the gap in r²SCAN.", "HSE06": 5.21, "DD-r²SCAN": 5.33, "HISS": 5.84, "r²SCAN": 4.57}], "agreement": {"margin": 0.03, "all methods": {"on_each_member's_sign": {"agree": 3, "disagree": 0}, "on_each_pair's_order": {"agree": 3, "disagree": 0}}, "DD-r²SCAN against HSE06": {"on_each_member's_sign": {"agree": 3, "disagree": 0}, "on_each_pair's_order": {"agree": 3, "disagree": 0}, "mean_difference": 0.15, "mean_absolute_difference_as_percent_of_the_mean_size": 3.8, "mean_absolute_difference_in_changes_between_members_as_percent_of_their_mean_size": 4.8}, "HISS against HSE06": {"on_each_member's_sign": {"agree": 3, "disagree": 0}, "on_each_pair's_order": {"agree": 3, "disagree": 0}, "mean_difference": 0.58, "mean_absolute_difference_as_percent_of_the_mean_size": 14.5, "mean_absolute_difference_in_changes_between_members_as_percent_of_their_mean_size": 5.7}, "r²SCAN against HSE06": {"on_each_member's_sign": {"agree": 3, "disagree": 0}, "on_each_pair's_order": {"agree": 3, "disagree": 0}, "mean_difference": -0.61, "mean_absolute_difference_as_percent_of_the_mean_size": 15.3, "mean_absolute_difference_in_changes_between_members_as_percent_of_their_mean_size": 2.2}}}, {"quantity": "the mean of the two charges' relaxation energies, in eV", "methods_and_checks": ["DFT, in supercells of 120 to 224 sites, with the screened hybrid HSE06, r²SCAN with 1/ε∞ of exact exchange (DD-r²SCAN), the middle-range hybrid HISS and plain r²SCAN. Each has its own band edges and its own curves, along the line between the two charges' minima. A small v is a vacancy. These missed their lab check: 20 in HSE06, mostly in GaN, were too large by 0.17 eV on average (53% of their mean), as an offset and not a factor, though changes within a host were good to 28%."], "members": [{"member": "(+2/+1)", "note": "Its own record has further notes.", "HSE06": 0.59, "DD-r²SCAN": 0.6, "HISS": 0.63, "r²SCAN": 0.56}, {"member": "(+1/0)", "HSE06": 0.41, "DD-r²SCAN": 0.41, "HISS": 0.46, "r²SCAN": 0.35}, {"member": "(0/-1)", "note": "Its own record has further notes. r²SCAN's rests on an extended curve.", "HSE06": 0.2, "DD-r²SCAN": 0.24, "HISS": 0.34, "r²SCAN": 0.29}], "agreement": {"margin": 0.03, "all methods": {"on_each_member's_sign": {"agree": 3, "disagree": 0}, "on_each_pair's_order": {"agree": 3, "disagree": 0}}, "DD-r²SCAN against HSE06": {"on_each_member's_sign": {"agree": 3, "disagree": 0}, "on_each_pair's_order": {"agree": 3, "disagree": 0}, "mean_difference": 0.0167, "mean_absolute_difference_as_percent_of_the_mean_size": 4.2, "mean_absolute_difference_in_changes_between_members_as_percent_of_their_mean_size": 10.3}, "HISS against HSE06": {"on_each_member's_sign": {"agree": 3, "disagree": 0}, "on_each_pair's_order": {"agree": 3, "disagree": 0}, "mean_difference": 0.0767, "mean_absolute_difference_as_percent_of_the_mean_size": 19.2, "mean_absolute_difference_in_changes_between_members_as_percent_of_their_mean_size": 25.6}, "r²SCAN against HSE06": {"on_each_member's_sign": {"agree": 3, "disagree": 0}, "on_each_pair's_order": {"agree": 3, "disagree": 0}, "mean_difference": 0.0, "mean_absolute_difference_as_percent_of_the_mean_size": 15.0, "mean_absolute_difference_in_changes_between_members_as_percent_of_their_mean_size": 38.5}}}, {"quantity": "the classical barrier to capturing an electron, in eV, where the level is in the gap and the curves give one under 2.5", "methods_and_checks": ["DFT, in supercells of 120 to 224 sites, with the screened hybrid HSE06, r²SCAN with 1/ε∞ of exact exchange (DD-r²SCAN), the middle-range hybrid HISS and plain r²SCAN. Each has its own band edges and its own curves, along the line between the two charges' minima. A small v is a vacancy. These missed their lab check: half of 16 in HSE06 were 0.12 to 2.3 eV where the measured activation energy is under 0.09, so a high one doesn't show that the real capture is slow."], "members": [{"member": "(+2/+1)", "note": "Its own record has further notes. HSE06's rests on an extended curve."}, {"member": "(+1/0)", "note": "HSE06's and HISS's rest on an extended curve."}, {"member": "(0/-1)", "note": "Its own record has further notes.", "HSE06": 0.02, "DD-r²SCAN": 0.01, "HISS": 0.01}]}]}